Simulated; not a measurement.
{"material": "amorphous Tm₂O₃ on monolayer MoSe₂", "family": "amorphous insulators on monolayer channels", "design": {"channel": "MoSe2", "host": "Tm", "guest": null, "share": 0.4, "nitrogen": 0}, "what": "one periodic stack of amorphous Tm₂O₃ and monolayer MoSe₂, with two interfaces", "formula": "Mo12Tm46H8O73Se24", "method": "A stack is periodic, with one perfect trigonal prismatic sheet of 12 formula units between the two faces of a film of the insulator. The film was melted and quenched alone by the learned potential PET-MAD, with every mass set to 25 u, and four hydrogens on each face, which extra anions balance (two H₂O in an oxide). Restraints kept it within 21 Å, the anions apart, and each hydrogen on an anion near its face. That potential, with D3's dispersion, laid the sheet on the film and set the stack's height. Then r²SCAN+rVV10 relaxed its atoms for up to about eight steps at Γ, and r²SCAN at one other k-point lined up the sheet and the film's middle by the potentials at their atoms. The insulator's edges are medians over 6 cells of the glass alone, which PET-MAD quenched and r²SCAN relaxed. They are from PBE0 with 1/ε∞ of exact exchange, in one snapshot of PET-MAD's zero-point and 300 K vibrations. The sheet is cut from the 2H crystal, as r²SCAN+rVV10 relaxes that. Its edges are the free sheet's in HSE06, each moved as spin–orbit coupling moves r²SCAN's. The code is our DFT code, but for the crystal, the spin–orbit shifts and the glass's ε∞, which are VASP's.", "check_against_measurements": {"summary": "This method failed its check, against 20 barriers for holes by photoemission on MoS₂ and WS₂ of one or more layers. A change of insulator was 1.31 eV off (root mean square), where 0.5 was allowed and predicting no change gives 1.28. The values were 1.0 eV off, and the worst, one each of TiO₂ and ZnO, 2.5 eV. Three changes of channel on silica were 0.95 eV off, against 0.57. Six conduction edges by internal photoemission were from 0.4 eV too low to 1.4 eV too high. These figures are from before hydrogen was tethered to the anions in the melt. The channel's gap, which the barrier for electrons subtracts, is unchecked, as are the density, the permittivity and the bonds.", "properties": {}}, "known_limit": "Where our DFT code holds a lanthanide's 4f shell in the core, it uses pslibrary's PAW files with an added f projector. That projector was set by agreement with VASP, so a repeat in VASP isn't wholly independent.", "caveats": ["The barriers rest on the dipoles of the film's faces, which the potential and the assumed amount of hydrogen set, and the standard errors leave that out. The potential feels no long-range field, and nothing keeps a film unpolarised. So a stack's barriers are for the film's middle, between faces whose own can differ by 2 eV. An insulator that is grown on a sheet may meet it quite differently, and its screening of the sheet's gap isn't included.", "A stack has a gap if r²SCAN gives it over 0.3 eV at its one k-point. The others are averaged in, and the mean is unsound if they are the majority.", "The learned potential treated Tm as Lu. DFT has Tm with its 4f shell in the core, so the edges leave out any 4f levels.", "By our own rule, a cell is partly crystallised if its cations' strongest Bragg peak is over half a perfect crystal's. Glassy ones have 0.15 to 0.4 of it, and some lie between.", "The hybrid's gaps of these glasses can miss those of real films by about 2 eV either way. Silica's is 9.9 eV against a measured 8.9 (Afanas'ev and Stesmans, 2000).", "The quick quench leaves defects in some films, such as molecules of water, or silicon with under four anions."], "this_stack": {"electron_barrier_ev": 2.988, "hole_barrier_ev": 0.869, "r2scan_gap_at_one_k_point_ev": 1.085}, "mean_of_all_stacks": {"electron_barrier_ev": 2.892, "hole_barrier_ev": 0.966, "percent_with_a_gap": 100.0}, "partly_crystallised": false, "strongest_bragg_peak_of_the_cations": 0.343, "closest_pair_across_without_hydrogen": {"atoms": "Se–O", "angstrom": 2.99}, "hydrogens_on_no_anion": 0, "oxygens_with_two_or_more_hydrogens": 0, "quench_ps": 15.3, "structure_from_learned_potential": {"lattice_angstrom": [[11.46, 0.0, 0.0], [-5.73, 9.924, 0.0], [0.0, 0.0, 23.535]], "sites_fractional": [["Mo", 0.1782, 0.6828, 0.0643], ["Se", 0.8448, 0.3468, 0.9927], ["Se", 0.8495, 0.3493, 0.1313], ["Mo", 0.3441, 0.0121, 0.0656], ["Se", 0.0115, 0.6817, 0.9933], ["Se", 0.01, 0.6795, 0.1347], ["Mo", 0.1769, 0.1815, 0.0649], ["Se", 0.8437, 0.8459, 0.9941], ["Se", 0.8435, 0.8474, 0.1349], ["Mo", 0.3457, 0.5157, 0.0648], ["Se", 0.0122, 0.1792, 0.9929], ["Se", 0.0102, 0.1808, 0.1343], ["Mo", 0.5109, 0.8475, 0.0645], ["Se", 0.1796, 0.5166, 0.9944], ["Se", 0.1773, 0.5151, 0.1334], ["Mo", 0.5129, 0.3487, 0.0653], ["Se", 0.1759, 0.0122, 0.9962], ["Se", 0.1753, 0.0136, 0.1344], ["Mo", 0.6775, 0.6806, 0.0647], ["Se", 0.3463, 0.3478, 0.9957], ["Se", 0.3448, 0.3486, 0.1351], ["Mo", 0.8447, 0.0136, 0.0639], ["Se", 0.5113, 0.6809, 0.9941], ["Se", 0.5112, 0.6816, 0.1351], ["Mo", 0.6795, 0.1793, 0.0641], ["Se", 0.3451, 0.8489, 0.9941], ["Se", 0.3443, 0.8468, 0.1354], ["Mo", 0.8452, 0.5157, 0.0632], ["Se", 0.5126, 0.1805, 0.9957], ["Se", 0.5121, 0.1798, 0.1343], ["Mo", 0.0083, 0.8449, 0.0649], ["Se", 0.6769, 0.5142, 0.9939], ["Se", 0.6796, 0.5144, 0.1349], ["Mo", 0.0134, 0.3467, 0.0627], ["Se", 0.6779, 0.013, 0.9935], ["Se", 0.6787, 0.0142, 0.1346], ["O", 0.9382, 0.9537, 0.5759], ["O", 0.5996, 0.6319, 0.7504], ["O", 0.6961, 0.3089, 0.2437], ["Tm", 0.6211, 0.6243, 0.3664], ["O", 0.9817, 0.4769, 0.8132], ["Tm", 0.7869, 0.7546, 0.705], ["O", 0.6256, 0.7507, 0.6377], ["Tm", 0.3263, 0.4242, 0.2997], ["Tm", 0.0901, 0.0805, 0.4022], ["O", 0.9576, 0.217, 0.8424], ["O", 0.5139, 0.386, 0.538], ["Tm", 0.7332, 0.9353, 0.5887], ["O", 0.7695, 0.5978, 0.3219], ["O", 0.6835, 0.3707, 0.8093], ["O", 0.498, 0.6299, 0.2872], ["Tm", 0.1992, 0.5342, 0.5506], ["Tm", 0.5932, 0.3618, 0.6209], ["Tm", 0.0442, 0.1856, 0.5706], ["Tm", 0.1315, 0.5756, 0.3713], ["Tm", 0.4919, 0.1818, 0.8238], ["O", 0.3139, 0.7619, 0.5089], ["O", 0.9998, 0.4625, 0.3067], ["Tm", 0.7882, 0.9653, 0.4354], ["Tm", 0.9584, 0.3101, 0.4739], ["O", 0.1261, 0.7613, 0.3977], ["Tm", 0.3085, 0.4416, 0.4424], ["O", 0.4476, 0.6625, 0.4061], ["O", 0.4887, 0.1436, 0.584], ["Tm", 0.3728, 0.9258, 0.5645], ["O", 0.0815, 0.0648, 0.8101], ["O", 0.3144, 0.6035, 0.6285], ["O", 0.7713, 0.3619, 0.6015], ["O", 0.7565, 0.5297, 0.6918], ["O", 0.1532, 0.3339, 0.5069], ["O", 0.4523, 0.451, 0.6572], ["O", 0.1501, 0.7509, 0.7531], ["O", 0.1136, 0.656, 0.5838], ["O", 0.732, 0.6326, 0.442], ["O", 0.0416, 0.8403, 0.2986], ["O", 0.752, 0.2805, 0.4776], ["O", 0.3073, 0.9969, 0.2477], ["O", 0.8425, 0.1079, 0.5227], ["Tm", 0.9138, 0.3153, 0.6551], ["O", 0.8005, 0.2321, 0.3553], ["Tm", 0.3908, 0.0476, 0.6967], ["O", 0.7416, 0.106, 0.6375], ["O", 0.8836, 0.5196, 0.4061], ["O", 0.9669, 0.7773, 0.6547], ["O", 0.8528, 0.2301, 0.7413], ["Tm", 0.8098, 0.2809, 0.8208], ["O", 0.1118, 0.5288, 0.4636], ["O", 0.1837, 0.4101, 0.3677], ["O", 0.3324, 0.0013, 0.7851], ["O", 0.3519, 0.167, 0.888], ["O", 0.0517, 0.1181, 0.318], ["O", 0.9974, 0.3548, 0.5722], ["Tm", 0.4923, 0.7772, 0.4828], ["Tm", 0.1167, 0.953, 0.6136], ["Tm", 0.1242, 0.7305, 0.488], ["Tm", 0.2022, 0.6863, 0.6695], ["Tm", 0.6771, 0.031, 0.7242], ["O", 0.2996, 0.7196, 0.3241], ["O", 0.2842, 0.6838, 0.86], ["Tm", 0.2611, 0.8809, 0.3238], ["Tm", 0.8475, 0.7729, 0.5166], ["O", 0.2262, 0.1785, 0.5943], ["O", 0.727, 0.5966, 0.5764], ["Tm", 0.5893, 0.4421, 0.75], ["O", 0.9104, 0.7549, 0.7735], ["Tm", 0.17, 0.4873, 0.8094], ["Tm", 0.7497, 0.472, 0.4789], ["Tm", 0.5119, 0.8235, 0.3455], ["Tm", 0.9201, 0.7205, 0.3808], ["O", 0.5223, 0.2529, 0.6976], ["Tm", 0.3459, 0.8196, 0.7894], ["Tm", 0.7994, 0.4185, 0.324], ["O", 0.1426, 0.3461, 0.2509], ["O", 0.1991, 0.0571, 0.6972], ["Tm", 0.4038, 0.2326, 0.3836], ["Tm", 0.4568, 0.6378, 0.6958], ["O", 0.5933, 0.9484, 0.4255], ["Tm", 0.9898, 0.2658, 0.3262], ["O", 0.3626, 0.2583, 0.2818], ["Tm", 0.6877, 0.1677, 0.5555], ["O", 0.5651, 0.9468, 0.5518], ["Tm", 0.1741, 0.0701, 0.2695], ["O", 0.8115, 0.955, 0.7254], ["O", 0.3978, 0.5721, 0.516], ["O", 0.0521, 0.2244, 0.6632], ["O", 0.0, 0.5215, 0.6821], ["Tm", 0.9341, 0.588, 0.755], ["Tm", 0.5307, 0.572, 0.5764], ["O", 0.2491, 0.4186, 0.8774], ["O", 0.6153, 0.0889, 0.8061], ["Tm", 0.2594, 0.2695, 0.6825], ["Tm", 0.2434, 0.2467, 0.8384], ["Tm", 0.3564, 0.1853, 0.5205], ["Tm", 0.4978, 0.1646, 0.2701], ["O", 0.4029, 0.2923, 0.7858], ["O", 0.9439, 0.8946, 0.4396], ["O", 0.9234, 0.6352, 0.5162], ["O", 0.2644, 0.2252, 0.4473], ["O", 0.4845, 0.0061, 0.3308], ["O", 0.469, 0.1586, 0.4532], ["O", 0.4384, 0.4313, 0.3767], ["Tm", 0.1094, 0.9189, 0.7684], ["Tm", 0.905, 0.5879, 0.612], ["O", 0.1853, 0.3276, 0.7623], ["Tm", 0.9844, 0.1421, 0.7555], ["O", 0.2347, 0.0474, 0.3559], ["O", 0.9571, 0.1615, 0.4159], ["O", 0.4654, 0.8977, 0.7122], ["O", 0.2067, 0.9436, 0.5295], ["O", 0.2997, 0.6309, 0.7478], ["O", 0.7108, 0.8399, 0.3613], ["O", 0.6866, 0.8112, 0.5112], ["O", 0.5886, 0.2794, 0.3476], ["Tm", 0.6201, 0.1423, 0.4027], ["O", 0.2693, 0.8922, 0.6402], ["H", 0.981, 0.7805, 0.2701], ["H", 0.5501, 0.6562, 0.2527], ["H", 0.7492, 0.3213, 0.2103], ["H", 0.1252, 0.4117, 0.2332], ["H", 0.311, 0.1058, 0.9193], ["H", 0.3097, 0.4844, 0.9039], ["H", 0.9617, 0.1749, 0.877], ["H", 0.2663, 0.6903, 0.8993]]}, "structure_after_r2scan": {"lattice_angstrom": [[11.46, 0.0, 0.0], [-5.73, 9.924, 0.0], [0.0, 0.0, 23.535]], "sites_fractional": [["Mo", 0.1958, 0.6981, 0.0648], ["Se", 0.8621, 0.3631, 0.9932], ["Se", 0.8661, 0.3651, 0.1331], ["Mo", 0.3622, 0.0298, 0.0657], ["Se", 0.029, 0.6975, 0.9938], ["Se", 0.0283, 0.6963, 0.1357], ["Mo", 0.1954, 0.1983, 0.0647], ["Se", 0.8614, 0.8621, 0.9937], ["Se", 0.8611, 0.8637, 0.1355], ["Mo", 0.3628, 0.531, 0.065], ["Se", 0.0299, 0.1963, 0.993], ["Se", 0.0276, 0.196, 0.135], ["Mo", 0.5286, 0.864, 0.0645], ["Se", 0.1965, 0.5314, 0.9944], ["Se", 0.1953, 0.5307, 0.1351], ["Mo", 0.5301, 0.3642, 0.0657], ["Se", 0.1942, 0.0292, 0.9954], ["Se", 0.1934, 0.0304, 0.1349], ["Mo", 0.6951, 0.6964, 0.0648], ["Se", 0.3649, 0.3643, 0.9952], ["Se", 0.3625, 0.3649, 0.1361], ["Mo", 0.8625, 0.03, 0.0639], ["Se", 0.5288, 0.6971, 0.994], ["Se", 0.529, 0.6981, 0.1354], ["Mo", 0.6965, 0.1965, 0.0648], ["Se", 0.3624, 0.8652, 0.9941], ["Se", 0.3623, 0.8635, 0.1363], ["Mo", 0.8624, 0.531, 0.0641], ["Se", 0.5299, 0.1972, 0.9952], ["Se", 0.5294, 0.196, 0.1356], ["Mo", 0.0268, 0.8621, 0.0649], ["Se", 0.6947, 0.5297, 0.994], ["Se", 0.6971, 0.5312, 0.1361], ["Mo", 0.0304, 0.363, 0.0636], ["Se", 0.6955, 0.0304, 0.9936], ["Se", 0.6963, 0.0299, 0.1353], ["O", 0.9258, 0.951, 0.5728], ["O", 0.581, 0.6429, 0.7503], ["O", 0.7197, 0.293, 0.2492], ["Tm", 0.6228, 0.6197, 0.3722], ["O", 0.9736, 0.4648, 0.8205], ["Tm", 0.7715, 0.7563, 0.7047], ["O", 0.6176, 0.7459, 0.6348], ["Tm", 0.3357, 0.4343, 0.2985], ["Tm", 0.0955, 0.0729, 0.403], ["O", 0.9337, 0.1872, 0.8441], ["O", 0.5159, 0.3707, 0.5481], ["Tm", 0.7213, 0.9317, 0.5863], ["O", 0.7702, 0.595, 0.3238], ["O", 0.6883, 0.3843, 0.8057], ["O", 0.5127, 0.6362, 0.2866], ["Tm", 0.1933, 0.5266, 0.5511], ["Tm", 0.5823, 0.3365, 0.6344], ["Tm", 0.0291, 0.1851, 0.5675], ["Tm", 0.1368, 0.5753, 0.3631], ["Tm", 0.4926, 0.1842, 0.8064], ["O", 0.2956, 0.7431, 0.5066], ["O", 0.9995, 0.4464, 0.2995], ["Tm", 0.7869, 0.9651, 0.4347], ["Tm", 0.9427, 0.3064, 0.466], ["O", 0.1521, 0.7816, 0.393], ["Tm", 0.295, 0.4376, 0.4423], ["O", 0.4364, 0.659, 0.4038], ["O", 0.46, 0.1192, 0.5972], ["Tm", 0.3354, 0.8868, 0.569], ["O", 0.0647, 0.0447, 0.7988], ["O", 0.3081, 0.5881, 0.6332], ["O", 0.7601, 0.3674, 0.5954], ["O", 0.7353, 0.5261, 0.6916], ["O", 0.1394, 0.3279, 0.5046], ["O", 0.4553, 0.4239, 0.6635], ["O", 0.1246, 0.7287, 0.7594], ["O", 0.1111, 0.6491, 0.5866], ["O", 0.7207, 0.6085, 0.4469], ["O", 0.0555, 0.8415, 0.2913], ["O", 0.7448, 0.2896, 0.4802], ["O", 0.3227, 0.0123, 0.2423], ["O", 0.8239, 0.1085, 0.5195], ["Tm", 0.8987, 0.3112, 0.6532], ["O", 0.8275, 0.255, 0.3765], ["Tm", 0.3744, 0.0387, 0.6895], ["O", 0.7276, 0.1084, 0.6337], ["O", 0.9385, 0.5557, 0.3973], ["O", 0.9621, 0.7911, 0.6631], ["O", 0.8424, 0.2318, 0.7429], ["Tm", 0.8023, 0.2716, 0.8255], ["O", 0.1186, 0.5193, 0.4573], ["O", 0.1833, 0.4063, 0.3628], ["O", 0.3147, 0.9933, 0.7787], ["O", 0.3686, 0.1819, 0.8793], ["O", 0.0487, 0.104, 0.3177], ["O", 0.9943, 0.3574, 0.5745], ["Tm", 0.4835, 0.7712, 0.4822], ["Tm", 0.1048, 0.9585, 0.611], ["Tm", 0.1021, 0.6969, 0.4773], ["Tm", 0.1766, 0.6626, 0.675], ["Tm", 0.6581, 0.0457, 0.722], ["O", 0.3046, 0.7204, 0.3135], ["O", 0.2792, 0.6785, 0.8632], ["Tm", 0.2734, 0.8871, 0.3186], ["Tm", 0.8394, 0.7665, 0.5129], ["O", 0.2123, 0.1824, 0.592], ["O", 0.7208, 0.6026, 0.576], ["Tm", 0.5717, 0.4585, 0.7504], ["O", 0.8832, 0.7377, 0.7742], ["Tm", 0.163, 0.4803, 0.8128], ["Tm", 0.7135, 0.4565, 0.5026], ["Tm", 0.5144, 0.82, 0.343], ["Tm", 0.9369, 0.7327, 0.3725], ["O", 0.5539, 0.2176, 0.7113], ["Tm", 0.324, 0.8132, 0.7925], ["Tm", 0.8114, 0.4236, 0.3303], ["O", 0.1487, 0.3415, 0.248], ["O", 0.1981, 0.0654, 0.691], ["Tm", 0.4108, 0.2389, 0.3858], ["Tm", 0.4588, 0.6882, 0.6983], ["O", 0.5901, 0.9452, 0.4237], ["Tm", 0.9932, 0.2558, 0.3279], ["O", 0.3745, 0.2715, 0.2796], ["Tm", 0.6625, 0.1554, 0.5524], ["O", 0.542, 0.9334, 0.5525], ["Tm", 0.1878, 0.0849, 0.2671], ["O", 0.7792, 0.951, 0.7218], ["O", 0.3966, 0.5645, 0.5179], ["O", 0.0298, 0.2132, 0.6631], ["O", 0.9712, 0.5126, 0.6856], ["Tm", 0.8976, 0.5614, 0.7632], ["Tm", 0.5147, 0.5531, 0.5849], ["O", 0.24, 0.396, 0.8772], ["O", 0.6079, 0.085, 0.8098], ["Tm", 0.2446, 0.2718, 0.6834], ["Tm", 0.2269, 0.224, 0.83], ["Tm", 0.3473, 0.1747, 0.5241], ["Tm", 0.5118, 0.174, 0.2704], ["O", 0.3835, 0.2857, 0.7711], ["O", 0.9415, 0.8839, 0.436], ["O", 0.9169, 0.6284, 0.5202], ["O", 0.2675, 0.224, 0.4492], ["O", 0.4962, 0.0116, 0.3275], ["O", 0.4764, 0.1642, 0.4582], ["O", 0.4348, 0.432, 0.3773], ["Tm", 0.0845, 0.8938, 0.7524], ["Tm", 0.8965, 0.5938, 0.6148], ["O", 0.1616, 0.3165, 0.7636], ["Tm", 0.962, 0.1302, 0.7522], ["O", 0.2491, 0.0582, 0.3515], ["O", 0.9676, 0.1547, 0.4164], ["O", 0.4503, 0.879, 0.7125], ["O", 0.2028, 0.946, 0.5326], ["O", 0.2841, 0.6248, 0.751], ["O", 0.7099, 0.8342, 0.3621], ["O", 0.6867, 0.8193, 0.5062], ["O", 0.5978, 0.2818, 0.3494], ["Tm", 0.6209, 0.1434, 0.4055], ["O", 0.2341, 0.8661, 0.6473], ["H", 0.0015, 0.7845, 0.2604], ["H", 0.5862, 0.6596, 0.2606], ["H", 0.7927, 0.3143, 0.2236], ["H", 0.1149, 0.4042, 0.2437], ["H", 0.3349, 0.1114, 0.9074], ["H", 0.3167, 0.4564, 0.8997], ["H", 0.9293, 0.1244, 0.8722], ["H", 0.2587, 0.6774, 0.9028]]}, "definitions": "The barrier for holes is the channel's valence edge less the insulator's, and that for electrons is the insulator's conduction edge less the channel's. By our own rule, the glass's valence edge passes over one filled level for every 20 anions, which in oxides usually puts it 0.2 to 0.7 eV under the highest, and with nitrogen can put it further. Its conduction edge passes over up to as many empty levels that are spread over fewer than ten atoms.", "run_times": ["r²SCAN and HSE06 on the channel in our DFT code, 2 runs (3 to 12 atoms): 10 to 58 s each on 16 vCPUs (AMD EPYC).", "melt, quench and vibrations of the glass with PET-MAD, 6 runs (100 atoms): 1,040 to 2,305 s each on 4 vCPUs (AMD EPYC, Intel Xeon).", "r²SCAN relaxation of the glass in our DFT code, 6 runs (100 atoms): 101 to 878 s each on 16 vCPUs (AMD EPYC, Intel Xeon).", "levels of the glass in our DFT code, once with HSE06 and twice with dielectric-dependent PBE0, 6 runs (100 atoms): 205 to 472 s each on 16 vCPUs (AMD EPYC, Intel Xeon).", "melt and quench of the film with PET-MAD, 16 runs (127 atoms): 1,389 to 2,762 s each on 4 vCPUs (AMD EPYC).", "relaxation of the sheet on the film with PET-MAD and D3, 16 runs (163 atoms): 242 to 741 s each on 4 vCPUs (AMD EPYC, Intel Xeon).", "r²SCAN+rVV10 relaxation of the stack in our DFT code, 16 runs (163 atoms): 78 to 341 s each on 16 vCPUs (AMD EPYC, Intel Xeon)."]}